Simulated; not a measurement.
{"formula": "TaSbS4", "space_group": "P2/m", "property": "orbital make-up of the electronic states", "method": {"name": "r²SCAN+rVV10, with Löwdin's projections of the states", "program": "our DFT code", "known_error": "In our tests on 61 crystals, our DFT code and VASP agreed within 0.05 eV on a centre and 1 point on a share nine times in ten, but another choice of orbitals often changes a share by 10 to 60% of itself, and typically moves a centre by 0.1 eV, or by 0.3 for an early metal's d and 0.7 for a metal's p."}, "notes": ["Our DFT code projects the states on free atoms' orbitals, made orthogonal by Löwdin's method, and our own script averages over energy, so counts and shares are approximate.", "A shell's centre is the mean energy of the middle 80% of its filled states, over all its element's atoms, and its marks are the means around their 10% and 90% points. Its count includes its share of the bonds, so a formally empty shell has one too.", "Energies are from the Fermi level, and states are counted down to −17 eV. A shell may have gaps between its marks, so its centre is a mean and needn't be a level. Weight in a distant band can pull a mark far out, and the centre too.", "Densities of states are of both spins, and are converged to about 5%, except beside narrow peaks and in dips. Those at the Fermi level are averaged over about 0.1 eV, so beside a steep edge they take in its tail.", "The rest of the states lies in shells that aren't named, such as most elements' outer s, or in no orbital, as between the atoms. Most metals' empty p shells aren't projected on, so their neighbours' counts and shares take in part of that weight.", "These states are calculated without spin–orbit coupling, which would split Sb 5p and Ta 5d."], "structure": {"cell": {"a": 6.544, "b": 3.587, "c": 6.29, "beta": 110.56}, "sites": [["Ta", "1a", 0, 0, 0], ["Sb", "1e", 0.5, 0.5, 0], ["S", "2m", 0.218, 0, 0.7566], ["S", "2n", 0.2354, 0.5, 0.2375]], "relaxed_in": "r²SCAN+rVV10", "starting_structure": "a calculated one from the Alexandria database"}, "values": {"filled_shells": {"Ta 5d": {"electrons_per_atom": 3.5, "centre_eV": null, "lower_mark_eV": null, "upper_mark_eV": -1.0}, "Sb 5s": {"electrons_per_atom": 1.8, "centre_eV": -8.79, "lower_mark_eV": -14.7, "upper_mark_eV": -1.1}, "Sb 5p": {"electrons_per_atom": 2.3, "centre_eV": null, "lower_mark_eV": null, "upper_mark_eV": -2.9}, "S 3p": {"electrons_per_atom": 4.5, "centre_eV": -3.51, "lower_mark_eV": -5.9, "upper_mark_eV": -1.6}}, "states_at_the_fermi_level_per_eV_per_atom": 0.15, "mean_states_per_eV_per_atom_in_ranges_from_the_fermi_level": {"−1.5 to 0 eV": 0.25, "−0.3 to 0 eV": 0.13, "0 to 0.3 eV": 0.14, "0 to 1.5 eV": 0.38}, "shares_at_the_fermi_level_percent": {"Ta 5d": 56, "S 3p": 29, "Sb 5s": 6, "Sb 5p": 2, "the rest": 7}, "states_at_the_fermi_level_per_eV_per_atom_of_its_element": {"Ta 5d": 0.52, "Sb 5s": 0.057, "Sb 5p": 0.015, "S 3p": 0.068}}, "ground_state": {"method": "r²SCAN+rVV10", "program": "our DFT code", "energy_above_hull_meV_per_atom": 31, "magnetic_order": "none"}, "notes_on_the_results": {"notes": ["Part of Ta 5d lies far down, among the s bands, which pull its lower mark down to −11.0 eV, and can pull its centre too, which comes out at −4.28 eV, so neither is given as a value.", "Part of Sb 5p lies far down, among the s bands, which pull its lower mark down to −13.7 eV, and can pull its centre too, which comes out at −6.29 eV, so neither is given as a value.", "Within 1.5 eV of the Fermi level the density of states, per eV and atom and averaged over about 0.1 eV, is highest (0.62) at +0.85 eV. Within 1.5 eV of the Fermi level it is lowest (0.12) at −0.25 eV."]}, "run_times": {"this_property": ["Our DFT code, r²SCAN+rVV10 single point with density of states (6 atoms, 360 k-points, 2,178-point k-mesh for the density of states): 21 s on 16 vCPUs (AMD EPYC)."]}}